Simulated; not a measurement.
{"formula": "K3PdF6", "space_group": "P2_1/c", "property": "relaxed structure and formation energy", "method": {"name": "r²SCAN", "program": "dft", "known_error": "On oxides and halides in our tests, it missed measured formation enthalpies by 0.07 eV per atom and volumes by 1% on average. Its competing phases and elements may have used any of our builds. Put on one zero, their energies agreed within 0.13 meV per atom in nine of ten, but about one magnetic run in fifty ended in another state."}, "notes": ["A learned potential took the relaxation's first steps, and DFT finished it. No distortion of lower symmetry was looked for, except any that an order of spins or orbitals brings, so the crystal may be unstable against one.", "The hull is built from a list of measured and predicted phases of these elements, in the same method. Most of those were relaxed by a learned potential and then loosely by DFT, which in a few left the potential's cell as it was.", "In our tests the cohesive energies of 22 transition metals missed by 0.4 eV per atom on average, and a compound carries its elements' errors in proportion.", "A label such as K1 counts that element's sites, in the structure's order.", "The formation energy is relative to bcc K, fcc Pd (ferromagnetic in r²SCAN, unlike the real metal; the moments lower that metal by about 10 meV per Pd atom) and F₂ molecules.", "r²SCAN can choose the wrong magnetic order, or give one to a crystal that really has none."], "caution": "Some of these results are doubtful; see the notes after them.", "values": {"formation_energy_eV_per_atom": -2.464, "energy_above_hull_meV_per_atom": 8, "cohesive_energy_eV_per_atom": 3.66, "band_gap_eV": 1.01, "gap_is_direct": false, "least_direct_gap_eV": 1.07, "density_g_per_cm3": 3.28, "volume_Å3_per_atom": 17.1, "magnetic_order": "ferromagnetic", "kind_of_order_is_decided_in_this_method": false, "net_moment_μB_per_formula_unit": 1.0, "dimensions_of_bonding": 3, "is_polar": false, "nearest_neighbours_Å": {"Pd–F": 1.96, "K–F": 2.53}, "neighbours": {"K1": "6 F (2 at 2.53, 2 at 2.57 and 2 at 2.61 Å) [KF₆ octahedron, angles 83 to 97°]", "K2": "8 F at 2.60 to 3.25 Å [1 more F at 3.63 Å]", "Pd": "6 F (2 at 1.96, 2 at 1.98 and 2 at 2.18 Å)", "F1": "1 Pd at 1.98 Å and 4 K at 2.61 to 3.02 Å", "F2": "1 Pd at 2.18 Å and 4 K (3 at 2.53 to 2.75 and 1 at 3.25 Å)", "F3": "1 Pd at 1.96 Å and 3 K (1 at 2.57, 1 at 2.67 and 1 at 2.68 Å)"}, "shortest_distances_of_other_pairs_Å": {"K–K": 3.57, "K–Pd": 3.59}, "lowest_mixture_of_other_formulas": [{"formula": "K2PdF6", "space_group": "P-3m1", "share_of_atoms": 0.45, "formation_energy_eV_per_atom": -2.335, "structure_is_from": "the Materials Project"}, {"formula": "K2PdF4", "space_group": "C2/m", "share_of_atoms": 0.35, "formation_energy_eV_per_atom": -2.387, "structure_is_from": "the Materials Project"}, {"formula": "KF", "space_group": "Fm-3m", "share_of_atoms": 0.2, "formation_energy_eV_per_atom": -2.929, "structure_is_from": "the Materials Project"}], "energy_above_that_mixture_meV_per_atom": 8}, "structure": {"cell": {"a": 6.11, "b": 6.499, "c": 10.524, "beta": 125.08}, "sites": [["K", "2a", 0, 0, 0], ["K", "4e", 0.2257, 0.0601, 0.7478], ["Pd", "2d", 0.5, 0, 0.5], ["F", "4e", 0.1997, 0.1716, 0.461], ["F", "4e", 0.2476, 0.7275, 0.4271], ["F", "4e", 0.3901, 0.0483, 0.2869]], "relaxed_in": "r²SCAN", "before_relaxation": {"source": "a calculated one from the Alexandria database", "space_group": "P2_1/c", "cell": {"a": 6.237, "b": 6.584, "c": 10.751, "beta": 125.15}, "sites": [["K", "2a", 0, 0, 0], ["K", "4e", 0.2264, 0.0569, 0.7474], ["Pd", "2d", 0.5, 0, 0.5], ["F", "4e", 0.2008, 0.1728, 0.4599], ["F", "4e", 0.244, 0.7276, 0.4259], ["F", "4e", 0.3927, 0.0494, 0.2878]]}}, "notes_on_the_results": {"notes": ["Another state ties with parallel spins, which are shown by convention.", "The lowest orders that were compared lie within 1 meV per magnetic atom of each other, so in this method the crystal would order only below about 10 K, if at all, unless other pairs of spins couple more strongly.", "Learned potentials relaxed some other structures of this formula and put them higher, and DFT didn't calculate them. The nearest is in space group Fm-3m, and is estimated to lie about 65 meV per atom higher.", "The relaxed crystal is itself among the listed phases, one from Alexandria.", "The magnetic order is undecided, since the lowest states are too close to rank with confidence.", "The gap depends on the order: in r²SCAN and on the same k-points, another state, with opposed spins and no net moment, has a gap that is 0.10 eV wider.", "The band gap is indirect, from the zone-boundary point k = (0.5, 0, 0) to Γ. Both edges of the gap belong to the majority spin. The least direct gap within one spin lies at a point near k = (0.23, 0.21, −0.19). Here k is in the reciprocal axes of the conventional cell.", "Without a U, the gap in r²SCAN of a compound with moments on an open d shell can be several times too narrow."]}, "run_times": {"relaxation_and_ground_state": ["The learned potential PET-MAD, first guess at the structure, which DFT may not use (20 atoms): 16 s on 4 vCPUs (AMD EPYC).", "r²SCAN single point, 6 runs (20 atoms): from 20 s (36 k-points, light settings) to 38 s (32 k-points, spin-polarised, light settings) on 4 vCPUs (Intel Xeon), summing to 3.3 min.", "r²SCAN single point, 10 runs (spin-polarised): from 7 s (20 atoms, 36 k-points, light settings) to 35 s (40 atoms, 54 k-points) on 16 vCPUs (AMD EPYC), summing to 2.5 min.", "r²SCAN relaxation (20 atoms, 36 k-points, spin-polarised, 5 steps): 20 s on 16 vCPUs (Intel Xeon).", "r²SCAN single point with band energies, 2 runs (20 atoms, 108 k-points, spin-polarised): 17 s (bands at 41 k-points) and 34 s (bands at 73 k-points) on 16 vCPUs (AMD EPYC).", "Together these used 74 vCPU-minutes."]}}